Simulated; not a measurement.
{"formula": "Pt2AuB2", "space_group": "I4/mmm", "property": "plasma frequency and Fermi velocity", "method": {"name": "r²SCAN", "program": "The DFT code and BoltzTraP2 26.3.1", "known_error": "In our tests on 28 metals, its plasma frequencies missed the measured ones by 13% in the median and were mostly too high, most of all in the magnets Fe and FeSn, at 1.7 and 2.6 times the measured."}, "notes": ["BoltzTraP2 interpolated the bands from 264 irreducible k-points. The sums over the Fermi surface are at 300 K, without spin–orbit coupling. The plasma frequency is Drude's, unscreened. All electrons are taken to have one mean free path λ, which isn't calculated. Correlations that make electrons heavier are left out."], "structure": {"cell": {"a": 3.179, "c": 12.72}, "sites": [["Pt", "4e", 0, 0, 0.3605], ["Au", "2a", 0, 0, 0], ["B", "4d", 0, 0.5, 0.25]], "relaxed_in": "r²SCAN", "starting_structure": "a calculated one from the Alexandria database"}, "values": {"plasma_frequency_eV": 6.01, "rms_fermi_velocity_1e5_m_per_s": 8.99, "resistivity_times_mean_free_path_1e-16_ohm_m2": 12.8, "lowest_plasma_frequency_eV": 4.04, "highest_plasma_frequency_eV": 6.78, "resistivity_times_mean_free_path_along_best_axis_1e-16_ohm_m2": 10.2, "resistivity_times_mean_free_path_along_worst_axis_1e-16_ohm_m2": 26.7}, "ground_state": {"method": "r²SCAN", "program": "dft", "energy_above_hull_meV_per_atom": 15, "magnetic_order": "none"}, "notes_on_the_results": {"notes": ["The plasma frequency is 6.78 eV in the ab plane and 4.04 along c, with a root mean square of 6.01. On their own k-mesh, these sums have 0.22 states per eV and atom at the Fermi level.", "The resistivity times λ is 10.2 × 10⁻¹⁶ Ω m² in the ab plane and 26.7 along c, with a harmonic mean of 12.8."]}, "run_times": {"this_property": ["r²SCAN single point with band energies, 3 runs (5 atoms, 675 k-points): from 9 s (bands at 108 k-points) to 17 s (bands at 320 k-points) on 4 vCPUs (AMD EPYC), summing to 40 s.", "BoltzTraP2, band interpolation and Boltzmann transport, 2 runs (5 atoms, 2 bands): 6 s (264 irreducible k-points) and 7 s (108 irreducible k-points) on 4 vCPUs (AMD EPYC).", "Together these used 3.5 vCPU-minutes."]}}